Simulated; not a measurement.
{"material": "amorphous Si₈₆N₁₄ at 2.393 g/cm³", "family": "covalent amorphous films", "design": {"base": "Si", "second": "N", "second_percent": 14, "third": null, "third_percent": 0, "fourth": null, "fourth_percent": 0, "packing": 98}, "nominal_atomic_percent": {"N": 14.0, "Si": 86.0}, "method": "One cell of this glass, which learned potentials quenched from the melt and DFT then relaxed. One cell's values scatter about the glass's. Springs hindered gas molecules from forming while it was hot, and where there is Si they also hinder any O from bonding to C or H. The density is an input. So fast a quench leaves far more dangling bonds than a real film has, and the composition may really crystallise or unmix. VASP then calculated the cells in r²SCAN+rVV10 at one k-point, without spin. A cell counts as relaxed if no force is over 0.15 eV/Å. A learned potential proposes how the ions follow a strain or a field, and directions in which it slides are pinned. That can leave one cell's modulus a fifth too high. The moduli are Voigt's averages, an upper bound. Neighbours are counted within 0.4 Å of the sum of their covalent radii but not across four-membered rings, and their means are over the atoms other than hydrogen. The mean bond length averages each kind of bond's median, and leaves out bonds to hydrogen. The formation energy is from the elements' crystals and molecules, whose runs had their own cutoff and k-meshes, with no correction. The electrons' responses are plain r²SCAN's. The spectrum is of independent electrons on a finer mesh, with the empty bands raised by HSE06's shift. The index is at 633 nm, from ε∞ in a finite field, with that spectrum's dispersion. A defect's absorption can pull a cell's index below √ε∞.", "check_against_measurements": {"summary": "Against measurements on deposited films, at their measured densities, this method's mean error, and its root-mean-square error in a change, were: Young's modulus 15% high and 31% (9 cases, and 4 with no value); index 31% high and 76% (10 cases, and 7 with no value); dielectric constant κ 4% low and 23% (13 cases, and 1 with no value). Over amorphous materials of all sorts, they were 1% high and 2% for 50 bond lengths, and 1% high and 13% for 53 coordination numbers. The index did no better than predicting no change. No formation energy or thermal conductivity was compared.", "properties": {"Young's modulus": {"bar": "missed, with an error in a change of 31%, against a bar of 22% and 143% for predicting no change", "least_change_taken_as_resolved": "37%"}, "dielectric constant κ": {"bar": "missed, with an error in a change of 23%, against a bar of 15% and 40% for predicting no change", "least_change_taken_as_resolved": "27%"}, "mean bond length": {"bar": "missed, with an error in a change of 2.7% among films, against a bar of 2% and 22% for predicting no change", "least_change_taken_as_resolved": "4%"}, "mean coordination number": {"bar": "missed, with an error in a change of 13% (15% among films), against a bar of 10% and 69% for predicting no change", "least_change_taken_as_resolved": "17%"}}, "failed": {"refractive index": "an error in a change of 76%, against a bar of 3.5% and 18% for predicting no change"}}, "atoms_in_the_cell": {"N": 14, "Si": 86}, "density_g_per_cm3": 2.393, "youngs_modulus_gpa": 124.389, "mean_coordination": 3.82, "mean_bond_length_angstrom": 2.233, "formation_energy_ev_per_atom": 0.003, "pressure_gpa": -1.547, "static_dielectric_constant": 16.081, "refractive_index": 4.047, "bulk_modulus_gpa": 80.945, "shear_modulus_gpa": 50.0, "electronic_dielectric_constant": 13.525, "hse06_gap_between_levels_at_gamma_ev": 0.892, "failures": [], "structure_from_the_learned_potential": {"cubic_cell_side_angstrom": 12.192, "positions_angstrom": {"N": [[1.018, 7.427, 10.607], [10.56, 0.659, 4.385], [8.345, 3.018, 0.692], [1.564, 8.898, 5.192], [9.064, 2.752, 3.428], [2.827, 9.348, 2.598], [6.918, 0.4, 0.841], [6.255, 8.279, 5.732], [1.55, 7.891, 7.908], [5.267, 10.495, 1.732], [4.401, 12.073, 11.771], [0.943, 0.688, 5.404], [9.558, 0.536, 1.645], [11.353, 5.706, 11.76]], "Si": [[2.741, 0.183, 11.288], [2.244, 3.053, 9.006], [4.611, 10.41, 0.097], [10.106, 8.844, 4.411], [11.465, 11.374, 11.506], [2.18, 8.145, 9.498], [5.663, 3.048, 11.142], [7.669, 5.759, 7.954], [7.926, 8.295, 11.443], [2.259, 2.549, 11.245], [5.057, 5.857, 3.308], [9.262, 1.017, 3.303], [6.668, 10.421, 8.654], [11.252, 1.376, 10.569], [4.379, 7.227, 10.118], [6.768, 1.149, 5.774], [5.406, 5.524, 8.745], [1.9, 6.412, 7.018], [8.929, 1.024, 10.371], [0.675, 8.91, 6.759], [8.417, 1.254, 0.484], [0.785, 1.203, 2.001], [11.919, 5.516, 6.54], [3.142, 11.673, 7.786], [1.633, 9.974, 3.772], [11.873, 4.022, 4.653], [2.161, 3.609, 4.567], [8.419, 7.873, 3.133], [8.382, 9.508, 1.282], [5.989, 3.757, 3.043], [5.553, 12.068, 7.356], [8.801, 1.908, 6.647], [3.354, 4.844, 7.848], [10.864, 7.644, 6.295], [11.775, 6.439, 10.239], [7.672, 4.138, 11.634], [0.428, 5.576, 2.776], [8.924, 5.959, 1.947], [7.622, 4.982, 5.739], [8.04, 2.495, 8.77], [1.201, 11.513, 0.604], [0.437, 10.767, 8.212], [3.811, 3.928, 0.075], [6.839, 11.182, 1.904], [5.967, 3.302, 5.304], [7.48, 11.898, 4.064], [12.005, 4.655, 0.739], [3.581, 6.297, 12.18], [5.448, 1.101, 0.232], [0.036, 2.349, 8.576], [9.872, 8.015, 9.982], [10.198, 11.079, 1.281], [8.971, 7.699, 7.781], [3.909, 1.757, 7.938], [2.328, 10.625, 9.647], [8.233, 3.732, 2.279], [7.393, 9.144, 6.8], [2.718, 1.817, 3.134], [10.782, 10.145, 9.645], [5.199, 7.118, 1.412], [4.471, 2.516, 1.827], [2.487, 9.596, 0.864], [2.718, 7.536, 5.157], [6.765, 6.959, 4.647], [5.738, 3.07, 8.874], [3.791, 3.293, 6.167], [5.82, 9.132, 10.561], [7.229, 6.334, 0.369], [2.353, 12.144, 4.586], [9.43, 3.55, 4.976], [8.92, 4.494, 9.49], [8.78, 10.485, 5.448], [10.375, 6.916, 0.407], [0.157, 2.504, 0.137], [0.078, 0.516, 6.948], [4.741, 8.862, 5.046], [11.628, 9.775, 2.843], [4.594, 9.154, 2.647], [12.078, 7.694, 1.791], [10.139, 0.129, 6.043], [11.258, 4.604, 8.673], [4.087, 11.028, 5.795], [1.581, 7.551, 0.107], [12.072, 1.445, 4.198], [2.693, 5.707, 3.652], [8.801, 11.256, 9.185]]}}, "structure_relaxed_by_dft": {"cubic_cell_side_angstrom": 12.192, "positions_angstrom": {"N": [[1.028, 7.456, 10.562], [10.483, 0.577, 4.43], [8.347, 3.016, 0.688], [1.572, 8.888, 5.184], [9.076, 2.721, 3.433], [2.833, 9.308, 2.562], [6.911, 0.406, 0.85], [6.242, 8.227, 5.767], [1.606, 7.961, 7.89], [5.251, 10.498, 1.737], [4.409, 12.087, 11.784], [0.905, 0.353, 5.365], [9.555, 0.541, 1.64], [11.42, 5.735, 11.781]], "Si": [[2.772, 0.201, 11.232], [2.231, 3.068, 8.989], [4.62, 10.412, 0.081], [10.091, 8.884, 4.404], [11.446, 11.383, 11.479], [2.219, 8.194, 9.481], [5.669, 3.065, 11.146], [7.686, 5.792, 7.935], [7.928, 8.314, 11.484], [2.231, 2.553, 11.232], [5.056, 5.839, 3.331], [9.227, 0.989, 3.314], [6.755, 10.444, 8.679], [11.229, 1.404, 10.54], [4.397, 7.25, 10.125], [6.772, 1.207, 5.782], [5.415, 5.528, 8.736], [1.906, 6.453, 7.036], [8.916, 1.004, 10.335], [0.703, 8.982, 6.771], [8.414, 1.25, 0.46], [0.846, 1.084, 1.921], [11.889, 5.701, 6.577], [3.144, 11.734, 7.709], [1.702, 9.952, 3.772], [11.833, 4.414, 4.656], [1.975, 3.574, 4.607], [8.426, 7.846, 3.148], [8.381, 9.504, 1.341], [5.974, 3.728, 3.05], [5.614, 12.075, 7.37], [8.833, 1.957, 6.655], [3.328, 4.887, 7.865], [10.851, 7.796, 6.35], [11.78, 6.46, 10.239], [7.687, 4.158, 11.637], [0.484, 5.774, 2.759], [8.931, 5.898, 2.01], [7.645, 4.952, 5.735], [8.041, 2.527, 8.78], [1.234, 11.47, 0.493], [0.397, 10.756, 8.294], [3.794, 3.931, 0.09], [6.818, 11.198, 1.926], [5.908, 3.323, 5.319], [7.42, 11.919, 4.075], [12.011, 4.68, 0.797], [3.574, 6.303, 12.182], [5.435, 1.123, 0.267], [0.024, 2.366, 8.516], [9.84, 8.005, 10.018], [10.184, 11.086, 1.269], [8.966, 7.753, 7.804], [3.881, 1.768, 7.934], [2.371, 10.655, 9.575], [8.215, 3.7, 2.298], [7.369, 9.148, 6.812], [2.655, 1.796, 3.193], [10.737, 10.125, 9.665], [5.193, 7.114, 1.433], [4.409, 2.517, 1.869], [2.511, 9.565, 0.82], [2.737, 7.516, 5.167], [6.786, 6.931, 4.671], [5.722, 3.074, 8.875], [3.691, 3.299, 6.189], [5.84, 9.165, 10.572], [7.249, 6.346, 0.417], [2.492, 12.059, 4.619], [9.504, 3.531, 4.953], [8.913, 4.525, 9.493], [8.71, 10.49, 5.426], [10.372, 6.863, 0.475], [0.119, 2.493, 0.149], [0.058, 0.437, 6.959], [4.751, 8.833, 5.075], [11.629, 9.861, 2.861], [4.603, 9.143, 2.662], [12.086, 7.811, 1.732], [10.025, 0.055, 6.257], [11.25, 4.644, 8.65], [4.238, 11.02, 5.792], [1.574, 7.553, 0.063], [12.072, 0.544, 3.991], [2.693, 5.663, 3.689], [8.955, 11.407, 8.833]]}}, "run_times": ["melt and quenches on learned NEPs in LAMMPS, and an anneal on PET-MAD-S 1.6, 6 runs (100 atoms): 3,147 to 4,572 s each on 4 vCPUs (AMD EPYC).", "r²SCAN+rVV10 relaxation in VASP, 6 runs (100 atoms): 517 to 1,412 s each on 16 vCPUs (AMD EPYC, Intel Xeon).", "r²SCAN response to a field in VASP, 3 runs (100 atoms): 2,027 to 2,761 s each on 16 vCPUs (AMD EPYC, Intel Xeon).", "r²SCAN+rVV10 force constants in VASP, 2 runs (100 atoms): 625 to 673 s each on 16 vCPUs (AMD EPYC).", "r²SCAN+rVV10 elastic constants in VASP, 5 runs (100 atoms): 1,142 to 1,935 s each on 16 vCPUs (AMD EPYC, Intel Xeon).", "HSE06 levels in VASP, 4 runs (100 atoms): 109 to 137 s each on 16 vCPUs (AMD EPYC).", "r²SCAN optical spectrum in VASP, 4 runs (100 atoms): 468 to 673 s each on 16 vCPUs (AMD EPYC, Intel Xeon).", "r²SCAN response to a field in VASP, with no result: 60 s on 16 vCPUs (Intel Xeon).", "r²SCAN+rVV10 force constants in VASP, with no result: 515 s on 16 vCPUs (AMD EPYC).", "r²SCAN+rVV10 elastic constants in VASP, with no result: 335 s on 16 vCPUs (AMD EPYC)."]}